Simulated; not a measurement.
{"formula": "C13H14BrNO4", "space_group": "C2", "property": "effective masses", "method": {"name": "r²SCAN+rVV10 without spin–orbit coupling or phonons, as the bare bands' conductivity masses, averaged over each edge's carriers at 300 K", "program": "The DFT code and BoltzTraP2 26.3.1"}, "notes": ["A carrier's mass is the harmonic mean over directions.", "The distance to the next band is the least at one k-point, among the states within 0.1 eV of the edge.", "A density-of-states mass gives the effective density of states at 300 K, and can lie under the conductivity mass where a band isn't parabolic.", "Values are capped at 50 mₑ. A heavier mass is only rough, and the interpolation's noise can make it far too light.", "Coordinates of k are in the reciprocal axes of the conventional cell.", "The remaining notes are on the crystal's structure and ground state.", "In a crystal of molecules, the gap in r²SCAN+rVV10 was typically 35 to 45% narrower than by G₀W₀ in our tests."], "caution": "The crystal's structure or ground state is in some doubt; see the notes after the results.", "structure": {"cell": {"a": 15.966, "b": 5.085, "c": 16.101, "beta": 91.88}, "sites": [["C", "4c", 0.0609, 0, 0.2258], ["C", "4c", 0.1114, 0.6646, 0.8984], ["C", "4c", 0.117, 0.8848, 0.4594], ["C", "4c", 0.133, 0.1435, 0.2658], ["C", "4c", 0.1379, 0.6928, 0.8175], ["C", "4c", 0.1414, 0.4537, 0.9451], ["C", "4c", 0.1631, 0.3579, 0.6379], ["C", "4c", 0.1718, 0.0651, 0.413], ["C", "4c", 0.193, 0.5136, 0.7829], ["C", "4c", 0.1914, 0.982, 0.3238], ["C", "4c", 0.1971, 0.2741, 0.9129], ["C", "4c", 0.2163, 0.5412, 0.693], ["C", "4c", 0.2223, 0.3041, 0.8317], ["H", "4c", 0.0162, 0.1376, 0.1973], ["H", "4c", 0.031, 0.8733, 0.2707], ["H", "4c", 0.0617, 0.8315, 0.4214], ["H", "4c", 0.0687, 0.8054, 0.9246], ["H", "4c", 0.0853, 0.8691, 0.1782], ["H", "4c", 0.0988, 0.9696, 0.5181], ["H", "4c", 0.1153, 0.8582, 0.7807], ["H", "4c", 0.1518, 0.7014, 0.4702], ["H", "4c", 0.1637, 0.155, 0.6596], ["H", "4c", 0.1815, 0.3591, 0.5728], ["H", "4c", 0.1766, 0.7735, 0.316], ["H", "4c", 0.2047, 0.7427, 0.6726], ["H", "4c", 0.2202, 0.1113, 0.9504], ["H", "4c", 0.2352, 0.6598, 0.1931], ["O", "4c", 0.0206, 0.2654, 0.62], ["O", "4c", 0.0562, 0.6714, 0.6402], ["O", "4c", 0.1469, 0.375, 0.2542], ["O", "4c", 0.2018, 0.267, 0.4416], ["N", "4c", 0.0726, 0.4378, 0.6332], ["Br", "4c", 0.1084, 0.4096, 0.0566]], "relaxed_in": "r²SCAN+rVV10", "starting_structure": "a measured one from the Crystallography Open Database"}, "values": {"electron_mass_mₑ": 49, "electron_masses_by_direction_mₑ": {"along a": 23, "along b": "over 50", "normal to the ab plane": "over 50"}, "electron_density_of_states_mass_mₑ": 12, "effective_density_of_conduction_states_at_300_K_per_cm3": 1e+21, "conduction_bottom_at": "zone-boundary point k = (0, 0, 0.5)", "distance_to_the_next_conduction_band_eV": 0.03, "hole_mass_mₑ": 23, "hole_masses_by_direction_mₑ": {"along b": 14, "along c": 18, "normal to the bc plane": "over 50"}, "hole_density_of_states_mass_mₑ": 12, "effective_density_of_valence_states_at_300_K_per_cm3": 9.8e+20, "valence_top_at": "zone-boundary point k = (1, 0, −0.5)", "distance_to_the_next_valence_band_eV": 0.0}, "ground_state": {"method": "r²SCAN+rVV10", "program": "dft", "energy_above_hull_meV_per_atom": 332, "magnetic_order": "none"}, "notes_on_the_results": {"notes": ["Electrons, whose edge lies at the zone-boundary point k = (0, 0, 0.5): 23.2 mₑ along a, 56 along b and 4900 normal to the ab plane, with a harmonic mean of 49.2. Their density-of-states mass, with all bands and valleys, is 12.0 mₑ. At the edge's own wavevector, the next band lies 0.05 eV higher. Among the states within 0.1 eV of the edge, that vertical distance falls to about 0.03 eV.", "Holes, whose edge lies at the zone-boundary point k = (1, 0, −0.5): 14.2 mₑ along b, 17.6 along c and 270 normal to the bc plane, with a harmonic mean of 23.0. Their density-of-states mass, with all bands and valleys, is 11.5 mₑ. At the edge's own wavevector, the next band lies 0.08 eV lower. Among the states within 0.1 eV of the edge, that vertical distance falls to zero.", "The remaining notes are on the crystal's structure and ground state.", "The crystal's relaxation moved far from the starting structure.", "Its volume ends 8% smaller than in the measured structure from which it began. The calculation leaves out thermal and zero-point expansion."], "on_the_method": {"known_error": "We have no test on crystals of molecules or on bands as narrow as its electrons' and holes', whose masses depend strongly on the functional, and whose real carriers often hop as small polarons."}}, "run_times": {"this_property": ["r²SCAN+rVV10 single point with band energies, 4 runs (66 atoms, 15 k-points): from 32 s (bands at 28 k-points) to 5.7 min (bands at 320 k-points) on 16 vCPUs, summing to 12 min.", "BoltzTraP2, band interpolation and Boltzmann transport (66 atoms, 8 bands, 156 irreducible k-points): 3 s on 4 vCPUs (Intel Xeon).", "Together these used 3.2 vCPU-hours."]}}